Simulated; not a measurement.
{"series": "Core levels of the products of the adsorption of SiHMe3 on the close-packed faces of bare metals", "what_changes": "the metal", "about": "These values are gathered from the members' own records, and the series may have further members that aren't given here. A pair of members is compared in the methods that have both. The methods disagree on it if two put it in opposite orders, each by more than any stated margin, and it's otherwise too close to tell if one is within that margin. Signs are counted likewise. A percentage is null where the mean size is within the margin. Agreement between methods doesn't show that they're right.", "quantities": [{"quantity": "Si 2p3/2 binding energy from the Fermi level, in eV", "methods_and_checks": ["Plane-wave PAW DFT in VASP 6.6.1, as the difference of total energies with and without a core hole, corrected on a surface for the hole's periodic images. Each functional takes the same structure, which r²SCAN+rVV10 in our DFT code relaxed, mostly from a learned potential's proposal. Each element's binding energies are tied to one measured line, so the functionals' agreement on their size shows little, and it's their changes between members that test them. The runs have a frozen core, and on our test molecules r²SCAN's 2p shifts of Al, Si, P and S were on average 6 to 7% larger than all-electron PySCF's, by up to 0.6 eV, and some metals' were off by as large a share or more. A small shift whose initial- and final-state parts nearly cancel can be off by a larger one. A member with unlike atoms of an element gives the sort that its note names. Unless the quantity names an element, that atom can be of another element from one member to the next, as the one that binds comes first. Outside metals each face has its own zero, its vacuum level, so a change of binding energy between faces includes that of their potentials, and spectra wouldn't show it as it stands. Members can differ in their site and coverage, and their own records have the known errors."], "members": [{"member": "bare Co(0001)", "note": "2p3/2 of Si in C3H9Si, bonded to 3 C, and to 3 Co of the surface; its sort is unchecked against measurements", "r²SCAN": 99.37, "RPBE": 99.46, "PBEsol": 99.48}, {"member": "bare Ru(0001)", "note": "2p3/2 of Si in C3H9Si, bonded to 3 C, and to 3 Ru of the surface; its sort is unchecked against measurements", "r²SCAN": 99.63, "RPBE": 99.67, "PBEsol": 99.7}, {"member": "bare Pd(111)", "note": "2p3/2 of Si in C3H9Si, bonded to 3 C, and to Pd of the surface; its sort is unchecked against measurements", "r²SCAN": 99.14, "RPBE": 99.2, "PBEsol": 99.18}, {"member": "bare Ta(110)", "note": "2p3/2 of Si in C3H9Si, bonded to 3 C, and to 3 Ta of the surface; its sort is unchecked against measurements", "r²SCAN": 99.79, "RPBE": 99.85, "PBEsol": 99.89}, {"member": "bare W(110)", "note": "2p3/2 of Si in C3H9Si, bonded to 3 C, and to 3 W of the surface; its sort is unchecked against measurements", "r²SCAN": 99.85, "RPBE": 99.9, "PBEsol": 99.94}, {"member": "bare Ir(111)", "note": "2p3/2 of Si in C3H9Si, bonded to 3 C, and to Ir of the surface; its sort is unchecked against measurements", "r²SCAN": 98.97, "RPBE": 99.05, "PBEsol": 99.04}, {"member": "bare Pt(111)", "note": "2p3/2 of Si in C3H9Si, bonded to 3 C, and to Pt of the surface; its sort is unchecked against measurements", "r²SCAN": 99.12, "RPBE": 99.19, "PBEsol": 99.17}], "agreement": {"margin": 0.1, "all methods": {"on_each_member's_sign": {"agree": 7, "disagree": 0}, "on_each_pair's_order": {"agree": 19, "disagree": 0, "too_close_to_tell": 2}}, "RPBE against r²SCAN": {"on_each_member's_sign": {"agree": 7, "disagree": 0}, "on_each_pair's_order": {"agree": 19, "disagree": 0, "too_close_to_tell": 2}, "mean_difference": 0.0643, "mean_absolute_difference_as_percent_of_the_mean_size": 0.1, "mean_absolute_difference_in_changes_between_members_as_percent_of_their_mean_size": 4.9}, "PBEsol against r²SCAN": {"on_each_member's_sign": {"agree": 7, "disagree": 0}, "on_each_pair's_order": {"agree": 19, "disagree": 0, "too_close_to_tell": 2}, "mean_difference": 0.0757, "mean_absolute_difference_as_percent_of_the_mean_size": 0.1, "mean_absolute_difference_in_changes_between_members_as_percent_of_their_mean_size": 7.4}}}, {"quantity": "shift from free SiHMe3's Si bonded to H and 3 C, in eV", "methods_and_checks": ["Plane-wave PAW DFT in VASP 6.6.1, as the difference of total energies with and without a core hole, corrected on a surface for the hole's periodic images. Each functional takes the same structure, which r²SCAN+rVV10 in our DFT code relaxed, mostly from a learned potential's proposal. Each element's binding energies are tied to one measured line, so the functionals' agreement on their size shows little, and it's their changes between members that test them. The runs have a frozen core, and on our test molecules r²SCAN's 2p shifts of Al, Si, P and S were on average 6 to 7% larger than all-electron PySCF's, by up to 0.6 eV, and some metals' were off by as large a share or more. A small shift whose initial- and final-state parts nearly cancel can be off by a larger one. A member with unlike atoms of an element gives the sort that its note names. Unless the quantity names an element, that atom can be of another element from one member to the next, as the one that binds comes first. Outside metals each face has its own zero, its vacuum level, so a change of binding energy between faces includes that of their potentials, and spectra wouldn't show it as it stands. Members can differ in their site and coverage, and their own records have the known errors."], "members": [{"member": "bare Co(0001)", "note": "2p3/2 of Si in C3H9Si, bonded to 3 C, and to 3 Co of the surface; counted from free SiHMe3's Si bonded to H and 3 C; its sort is unchecked against measurements", "r²SCAN": -1.58, "RPBE": -1.68, "PBEsol": -1.41}, {"member": "bare Ru(0001)", "note": "2p3/2 of Si in C3H9Si, bonded to 3 C, and to 3 Ru of the surface; counted from free SiHMe3's Si bonded to H and 3 C; its sort is unchecked against measurements", "r²SCAN": -1.29, "RPBE": -1.38, "PBEsol": -1.12}, {"member": "bare Pd(111)", "note": "2p3/2 of Si in C3H9Si, bonded to 3 C, and to Pd of the surface; counted from free SiHMe3's Si bonded to H and 3 C; its sort is unchecked against measurements", "r²SCAN": -1.55, "RPBE": -1.65, "PBEsol": -1.41}, {"member": "bare Ta(110)", "note": "2p3/2 of Si in C3H9Si, bonded to 3 C, and to 3 Ta of the surface; counted from free SiHMe3's Si bonded to H and 3 C; its sort is unchecked against measurements", "r²SCAN": -1.29, "RPBE": -1.41, "PBEsol": -1.23}, {"member": "bare W(110)", "note": "2p3/2 of Si in C3H9Si, bonded to 3 C, and to 3 W of the surface; counted from free SiHMe3's Si bonded to H and 3 C; its sort is unchecked against measurements", "r²SCAN": -1.2, "RPBE": -1.34, "PBEsol": -1.14}, {"member": "bare Ir(111)", "note": "2p3/2 of Si in C3H9Si, bonded to 3 C, and to Ir of the surface; counted from free SiHMe3's Si bonded to H and 3 C; its sort is unchecked against measurements", "r²SCAN": -1.43, "RPBE": -1.52, "PBEsol": -1.31}, {"member": "bare Pt(111)", "note": "2p3/2 of Si in C3H9Si, bonded to 3 C, and to Pt of the surface; counted from free SiHMe3's Si bonded to H and 3 C; its sort is unchecked against measurements", "r²SCAN": -1.06, "RPBE": -1.2, "PBEsol": -0.99}], "agreement": {"margin": 0.1, "all methods": {"on_each_member's_sign": {"agree": 7, "disagree": 0}, "on_each_pair's_order": {"agree": 14, "disagree": 0, "too_close_to_tell": 7}}, "RPBE against r²SCAN": {"on_each_member's_sign": {"agree": 7, "disagree": 0}, "on_each_pair's_order": {"agree": 17, "disagree": 0, "too_close_to_tell": 4}, "mean_difference": -0.111, "mean_absolute_difference_as_percent_of_the_mean_size": 8.3, "mean_absolute_difference_in_changes_between_members_as_percent_of_their_mean_size": 11.3}, "PBEsol against r²SCAN": {"on_each_member's_sign": {"agree": 7, "disagree": 0}, "on_each_pair's_order": {"agree": 14, "disagree": 0, "too_close_to_tell": 7}, "mean_difference": 0.113, "mean_absolute_difference_as_percent_of_the_mean_size": 8.4, "mean_absolute_difference_in_changes_between_members_as_percent_of_their_mean_size": 25.8}}}, {"quantity": "C 1s binding energy from the Fermi level, in eV", "methods_and_checks": ["Plane-wave PAW DFT in VASP 6.6.1, as the difference of total energies with and without a core hole, corrected on a surface for the hole's periodic images. Each functional takes the same structure, which r²SCAN+rVV10 in our DFT code relaxed, mostly from a learned potential's proposal. Each element's binding energies are tied to one measured line, so the functionals' agreement on their size shows little, and it's their changes between members that test them. The runs have a frozen core, and on our test molecules r²SCAN's 2p shifts of Al, Si, P and S were on average 6 to 7% larger than all-electron PySCF's, by up to 0.6 eV, and some metals' were off by as large a share or more. A small shift whose initial- and final-state parts nearly cancel can be off by a larger one. A member with unlike atoms of an element gives the sort that its note names. Unless the quantity names an element, that atom can be of another element from one member to the next, as the one that binds comes first. Outside metals each face has its own zero, its vacuum level, so a change of binding energy between faces includes that of their potentials, and spectra wouldn't show it as it stands. Members can differ in their site and coverage, and their own records have the known errors."], "members": [{"member": "bare Co(0001)", "note": "1s of C in C3H9Si, bonded to 3 H and Si; its sort is unchecked against measurements", "r²SCAN": 283.4, "RPBE": 283.47, "PBEsol": 283.41}, {"member": "bare Ru(0001)", "note": "1s of C in C3H9Si, bonded to 3 H and Si, and to Ru of the surface; its sort is unchecked against measurements", "r²SCAN": 283.62, "RPBE": 283.65, "PBEsol": 283.66}, {"member": "bare Pd(111)", "note": "1s of C in C3H9Si, bonded to 3 H and Si; its sort is unchecked against measurements", "r²SCAN": 283.17, "RPBE": 283.23, "PBEsol": 283.13}, {"member": "bare Ta(110)", "note": "1s of C in C3H9Si, bonded to 3 H and Si, and to Ta of the surface; its sort is unchecked against measurements", "r²SCAN": 283.89, "RPBE": 283.94, "PBEsol": 283.97}, {"member": "bare W(110)", "note": "1s of C in C3H9Si, bonded to 3 H and Si, and to W of the surface; its sort is unchecked against measurements", "r²SCAN": 283.86, "RPBE": 283.92, "PBEsol": 283.94}, {"member": "bare Ir(111)", "note": "1s of C in C3H9Si, bonded to 3 H and Si; its sort is unchecked against measurements", "r²SCAN": 282.96, "RPBE": 283.04, "PBEsol": 282.96}, {"member": "bare Pt(111)", "note": "1s of C in C3H9Si, bonded to 3 H and Si; its sort is unchecked against measurements", "r²SCAN": 282.98, "RPBE": 283.08, "PBEsol": 282.98}], "agreement": {"margin": 0.1, "all methods": {"on_each_member's_sign": {"agree": 7, "disagree": 0}, "on_each_pair's_order": {"agree": 19, "disagree": 0, "too_close_to_tell": 2}}, "RPBE against r²SCAN": {"on_each_member's_sign": {"agree": 7, "disagree": 0}, "on_each_pair's_order": {"agree": 19, "disagree": 0, "too_close_to_tell": 2}, "mean_difference": 0.0643, "mean_absolute_difference_as_percent_of_the_mean_size": 0.0, "mean_absolute_difference_in_changes_between_members_as_percent_of_their_mean_size": 5.6}, "PBEsol against r²SCAN": {"on_each_member's_sign": {"agree": 7, "disagree": 0}, "on_each_pair's_order": {"agree": 19, "disagree": 0, "too_close_to_tell": 2}, "mean_difference": 0.0243, "mean_absolute_difference_as_percent_of_the_mean_size": 0.0, "mean_absolute_difference_in_changes_between_members_as_percent_of_their_mean_size": 11.2}}}, {"quantity": "shift from free SiHMe3's C bonded to 3 H and Si, in eV", "methods_and_checks": ["Plane-wave PAW DFT in VASP 6.6.1, as the difference of total energies with and without a core hole, corrected on a surface for the hole's periodic images. Each functional takes the same structure, which r²SCAN+rVV10 in our DFT code relaxed, mostly from a learned potential's proposal. Each element's binding energies are tied to one measured line, so the functionals' agreement on their size shows little, and it's their changes between members that test them. The runs have a frozen core, and on our test molecules r²SCAN's 2p shifts of Al, Si, P and S were on average 6 to 7% larger than all-electron PySCF's, by up to 0.6 eV, and some metals' were off by as large a share or more. A small shift whose initial- and final-state parts nearly cancel can be off by a larger one. A member with unlike atoms of an element gives the sort that its note names. Unless the quantity names an element, that atom can be of another element from one member to the next, as the one that binds comes first. Outside metals each face has its own zero, its vacuum level, so a change of binding energy between faces includes that of their potentials, and spectra wouldn't show it as it stands. Members can differ in their site and coverage, and their own records have the known errors."], "members": [{"member": "bare Co(0001)", "note": "1s of C in C3H9Si, bonded to 3 H and Si; counted from free SiHMe3's C bonded to 3 H and Si; its sort is unchecked against measurements", "r²SCAN": -1.51, "RPBE": -1.66, "PBEsol": -1.47}, {"member": "bare Ru(0001)", "note": "1s of C in C3H9Si, bonded to 3 H and Si, and to Ru of the surface; counted from free SiHMe3's C bonded to 3 H and Si; its sort is unchecked against measurements", "r²SCAN": -1.26, "RPBE": -1.39, "PBEsol": -1.16}, {"member": "bare Pd(111)", "note": "1s of C in C3H9Si, bonded to 3 H and Si; counted from free SiHMe3's C bonded to 3 H and Si; its sort is unchecked against measurements", "r²SCAN": -1.47, "RPBE": -1.6, "PBEsol": -1.46}, {"member": "bare Ta(110)", "note": "1s of C in C3H9Si, bonded to 3 H and Si, and to Ta of the surface; counted from free SiHMe3's C bonded to 3 H and Si; its sort is unchecked against measurements", "r²SCAN": -1.14, "RPBE": -1.3, "PBEsol": -1.14}, {"member": "bare W(110)", "note": "1s of C in C3H9Si, bonded to 3 H and Si, and to W of the surface; counted from free SiHMe3's C bonded to 3 H and Si; its sort is unchecked against measurements", "r²SCAN": -1.15, "RPBE": -1.31, "PBEsol": -1.13}, {"member": "bare Ir(111)", "note": "1s of C in C3H9Si, bonded to 3 H and Si; counted from free SiHMe3's C bonded to 3 H and Si; its sort is unchecked against measurements", "r²SCAN": -1.41, "RPBE": -1.51, "PBEsol": -1.38}, {"member": "bare Pt(111)", "note": "1s of C in C3H9Si, bonded to 3 H and Si; counted from free SiHMe3's C bonded to 3 H and Si; its sort is unchecked against measurements", "r²SCAN": -1.16, "RPBE": -1.29, "PBEsol": -1.16}], "agreement": {"margin": 0.1, "all methods": {"on_each_member's_sign": {"agree": 7, "disagree": 0}, "on_each_pair's_order": {"agree": 12, "disagree": 0, "too_close_to_tell": 9}}, "RPBE against r²SCAN": {"on_each_member's_sign": {"agree": 7, "disagree": 0}, "on_each_pair's_order": {"agree": 12, "disagree": 0, "too_close_to_tell": 9}, "mean_difference": -0.137, "mean_absolute_difference_as_percent_of_the_mean_size": 10.5, "mean_absolute_difference_in_changes_between_members_as_percent_of_their_mean_size": 13.0}, "PBEsol against r²SCAN": {"on_each_member's_sign": {"agree": 7, "disagree": 0}, "on_each_pair's_order": {"agree": 12, "disagree": 0, "too_close_to_tell": 9}, "mean_difference": 0.0286, "mean_absolute_difference_as_percent_of_the_mean_size": 2.2, "mean_absolute_difference_in_changes_between_members_as_percent_of_their_mean_size": 20.0}}}, {"quantity": "shift from the substrate's own line, of a surface atom that the species has changed, in eV", "methods_and_checks": ["Plane-wave PAW DFT in VASP 6.6.1, as the difference of total energies with and without a core hole, corrected on a surface for the hole's periodic images. Each functional takes the same structure, which r²SCAN+rVV10 in our DFT code relaxed, mostly from a learned potential's proposal. Each element's binding energies are tied to one measured line, so the functionals' agreement on their size shows little, and it's their changes between members that test them. The runs have a frozen core, and on our test molecules r²SCAN's 2p shifts of Al, Si, P and S were on average 6 to 7% larger than all-electron PySCF's, by up to 0.6 eV, and some metals' were off by as large a share or more. A small shift whose initial- and final-state parts nearly cancel can be off by a larger one. A member with unlike atoms of an element gives the sort that its note names. Unless the quantity names an element, that atom can be of another element from one member to the next, as the one that binds comes first. Outside metals each face has its own zero, its vacuum level, so a change of binding energy between faces includes that of their potentials, and spectra wouldn't show it as it stands. Members can differ in their site and coverage, and their own records have the known errors."], "members": [{"member": "bare Co(0001)", "note": "2p3/2 of surface Co bonded to 9 Co, and to Si of the species; its own record has a doubt; its sort is unchecked against measurements", "r²SCAN": -0.12, "RPBE": -0.17, "PBEsol": -0.19}, {"member": "bare Ru(0001)", "note": "3d5/2 of surface Ru bonded to H and 9 Ru, and to Si of the species; its sort is unchecked against measurements", "r²SCAN": -0.4, "RPBE": -0.38, "PBEsol": -0.39}, {"member": "bare Pd(111)", "note": "3d5/2 of surface Pd bonded to 9 Pd, and to Si of the species; its sort is unchecked against measurements", "r²SCAN": 0.85, "RPBE": 0.75, "PBEsol": 0.68}, {"member": "bare Ta(110)", "note": "4f7/2 of surface Ta bonded to 2 H and 10 Ta, and to C and Si of the species; its sort is unchecked against measurements", "r²SCAN": 0.71, "RPBE": 0.68, "PBEsol": 0.67}, {"member": "bare W(110)", "note": "4f7/2 of surface W bonded to H and 10 W, and to C and Si of the species; its sort is unchecked against measurements", "r²SCAN": -0.06, "RPBE": -0.05, "PBEsol": -0.05}, {"member": "bare Ir(111)", "note": "4f7/2 of surface Ir bonded to H and 9 Ir, and to Si of the species; its sort is unchecked against measurements", "r²SCAN": -0.39, "RPBE": -0.39, "PBEsol": -0.41}, {"member": "bare Pt(111)", "note": "4f7/2 of surface Pt bonded to H and 9 Pt, and to Si of the species; its sort is unchecked against measurements", "r²SCAN": 0.5, "RPBE": 0.42, "PBEsol": 0.37}], "agreement": {"margin": 0.1, "all methods": {"on_each_member's_sign": {"agree": 6, "disagree": 0, "too_close_to_tell": 1}, "on_each_pair's_order": {"agree": 18, "disagree": 0, "too_close_to_tell": 3}}, "RPBE against r²SCAN": {"on_each_member's_sign": {"agree": 6, "disagree": 0, "too_close_to_tell": 1}, "on_each_pair's_order": {"agree": 18, "disagree": 0, "too_close_to_tell": 3}, "mean_difference": -0.0329, "mean_absolute_difference_as_percent_of_the_mean_size": 9.6, "mean_absolute_difference_in_changes_between_members_as_percent_of_their_mean_size": 9.0}, "PBEsol against r²SCAN": {"on_each_member's_sign": {"agree": 6, "disagree": 0, "too_close_to_tell": 1}, "on_each_pair's_order": {"agree": 18, "disagree": 0, "too_close_to_tell": 3}, "mean_difference": -0.0586, "mean_absolute_difference_as_percent_of_the_mean_size": 14.9, "mean_absolute_difference_in_changes_between_members_as_percent_of_their_mean_size": 13.2}}}]}